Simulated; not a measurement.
{"formula": "Ba2ZnBi2", "space_group": "Ibam", "property": "point defect", "of": {"defect": "interstitial H"}, "method": {"name": "HSE06 supercell at one k-point, with the atoms held where r²SCAN+rVV10 left them after a search in PBEsol, and corrected for its size", "program": "VASP 6.6.1, with our DFT code for the band gap and the permittivities, and pydefect 0.10.1 for the correction", "known_error": "Hydrogen's levels were 0.09 eV from measured ones on average in eight semiconductors."}, "notes": ["Charges from +1 to −1 were calculated, in a supercell of 50 atoms whose images lie 13.4 Å apart. There, at one mean-value k-point, away from Γ, VASP relaxed ten defect structures with PBEsol, and then, with r²SCAN+rVV10, the best at each charge that the defect held. A relaxation stops, often at its first step in the second functional, once it is predicted to gain under 4 meV more in the first or 8 meV in the second, and that gain is counted. One that runs out of steps may have up to 50 meV left. The size correction (after Kumagai and Oba) uses a static permittivity of 17 to 26 by axis.", "Only its likeliest places were calculated, so a lower one may have been missed. Only the nearest neighbours are listed, so longer bonds may be left out.", "The remaining notes are on the crystal's structure and ground state.", "Without spin–orbit coupling, the gap in r²SCAN+rVV10 of a compound of Pb, Bi or Po can be far wider than the real one, as it is in PbTe and Bi₂Te₃.", "With spin–orbit coupling a gap in r²SCAN+rVV10 is usually too narrow, so it needn't be nearer the real one than the gap without."], "caution": "Some of these results are doubtful; see the notes after them.", "values": {"host_band_gap_eV": 0.55, "stable_charges": [1, -1], "further_charges_may_be_stable": true, "transition_levels": [{"charges": "+1/-1", "above_valence_band_eV": 0.07, "below_conduction_band_eV": 0.48}]}, "structure": {"cell": {"a": 7.299, "b": 14.372, "c": 7.096}, "sites": [["Ba", "8j", 0.207, 0.3647, 0], ["Zn", "4a", 0, 0, 0.25], ["Bi", "8j", 0.2088, 0.1129, 0]], "relaxed_in": "r²SCAN+rVV10", "starting_structure": "a measured one from the Crystallography Open Database"}, "ground_state": {"method": "r²SCAN+rVV10", "program": "our DFT code", "energy_above_hull_meV_per_atom": 0, "magnetic_order": "none"}, "notes_on_the_results": {"notes": ["VASP then ran HSE06 on two of the defect's structures and on the perfect cell, with the atoms held. Those are the states that were stable in r²SCAN or might become so, and the hybrid hasn't tested any other charge. The valence-band top is the perfect cell's highest level, moved by r²SCAN's step from its k-point to the true top, and the gap of 0.6 eV is HSE06's by our DFT code. Spin–orbit coupling is left out, and may narrow that gap by up to about 1 eV.", "As the Fermi level rises through the gap, the defect's charge goes from +1 to −1. (+1/−1) lies 0.07 eV above the valence-band top and 0.48 eV below the conduction-band bottom. It takes more than one electron at once, but there the charge 0 lies 0.06 eV higher by a hydrogen-like estimate, so near that a negative U isn't shown.", "Counting from the valence-band top, the study from r²SCAN+rVV10's energies, in the same gap, has (+1/−1) at 0.03 eV.", "At a charge of +1, it has 1 Bi at 1.87 Å. At a charge of −1, it has 4 Ba at 2.73 Å.", "The level (+1/−1) lies so near the valence-band top that the charge +1 may not be stable.", "The remaining notes are on the crystal's structure and ground state.", "Spin–orbit coupling takes the ground state's density of states at the Fermi level from 0.00 to 0.07 per eV per atom."]}, "run_times": {"this_property": ["Our DFT code, r²SCAN single point, 2 runs (10 atoms): 9 s (32 k-points) and 12 s (120 k-points) on 4 vCPUs (AMD EPYC).", "Our DFT code, r²SCAN single point with band energies (10 atoms, 72 k-points, bands at 80 k-points): 10 s on 16 vCPUs (AMD EPYC).", "Our DFT code, r²SCAN single point with band energies (10 atoms, 72 k-points, bands at 22 k-points): 17 s on 4 vCPUs (AMD EPYC).", "Our DFT code, HSE06 single point with band energies (10 atoms, 48 k-points, bands at 2 k-points): 96 s on 16 vCPUs (Intel Xeon).", "Our DFT code, r²SCAN single point with band energies (10 atoms, 48 k-points, bands at 4 k-points): 13 s on 4 vCPUs (Intel Xeon Platinum 8488C).", "Our DFT code, r²SCAN DFPT Γ-point phonons, permittivity and Born charges with their ground state (10 atoms, 120 k-points, 7×7×7 k-mesh for the density and further k-points of its own for the field's response): 11 s on one H100 GPU.", "pydefect, finite-size charge corrections, 12 runs: 2 to 3 s each on 4 vCPUs, summing to 28 s.", "Its runs, timed or not, include those on the perfect crystal, and the semilocal search for the defect's structures."]}}